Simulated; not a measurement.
{"series": "Core levels of the products of the adsorption of compounds of Hf on bare AlN(10-10)", "what_changes": "the ligands", "about": "These values are gathered from the members' own records, and the series may have further members that aren't given here. A pair of members is compared in the methods that have both. The methods disagree on it if two put it in opposite orders, each by more than any stated margin, and it's otherwise too close to tell if one is within that margin. Signs are counted likewise. A percentage is null where the mean size is within the margin. Agreement between methods doesn't show that they're right.", "quantities": [{"quantity": "Hf 4f7/2 binding energy from the clean face's vacuum level, in eV", "methods_and_checks": ["Plane-wave PAW DFT in VASP 6.6.1, as the difference of total energies with and without a core hole, corrected on a surface for the hole's periodic images. Each functional takes the same structure, which r²SCAN+rVV10 in our DFT code relaxed, mostly from a learned potential's proposal. Each element's binding energies are tied to one measured line, so the functionals' agreement on their size shows little, and it's their changes between members that test them. The runs have a frozen core, and on our test molecules r²SCAN's 2p shifts of Al, Si, P and S were on average 6 to 7% larger than all-electron PySCF's, by up to 0.6 eV, and some metals' were off by as large a share or more. A small shift whose initial- and final-state parts nearly cancel can be off by a larger one. A member with unlike atoms of an element gives the sort that its note names. Unless the quantity names an element, that atom can be of another element from one member to the next, as the one that binds comes first. Outside metals each face has its own zero, its vacuum level, so a change of binding energy between faces includes that of their potentials, and spectra wouldn't show it as it stands. Members can differ in their site and coverage, and their own records have the known errors."], "members": [{"member": "HfCp(NMe2)3", "note": "4f7/2 of Hf in C9H17HfN2, bonded to 2 N and 5 C, and to 2 N of the surface; its own record has a doubt; its sort is unchecked against measurements. Its energy was slow to settle, probably as electrons drifted into a level that the hole pulls down, so every functional's value may include some or all of that transfer.", "HSE06": 21.58, "PBEsol": 21.32}, {"member": "Hf(NEtMe)4", "note": "4f7/2 of Hf in C9H24HfN3, bonded to 3 N, and to 2 N of the surface; its own record has a doubt; its sort is unchecked against measurements", "r²SCAN": 21.29, "HSE06": 21.29, "PBEsol": 20.96}]}, {"quantity": "shift of the named atom's line from the free molecule's, in eV", "methods_and_checks": ["Plane-wave PAW DFT in VASP 6.6.1, as the difference of total energies with and without a core hole, corrected on a surface for the hole's periodic images. Each functional takes the same structure, which r²SCAN+rVV10 in our DFT code relaxed, mostly from a learned potential's proposal. Each element's binding energies are tied to one measured line, so the functionals' agreement on their size shows little, and it's their changes between members that test them. The runs have a frozen core, and on our test molecules r²SCAN's 2p shifts of Al, Si, P and S were on average 6 to 7% larger than all-electron PySCF's, by up to 0.6 eV, and some metals' were off by as large a share or more. A small shift whose initial- and final-state parts nearly cancel can be off by a larger one. A member with unlike atoms of an element gives the sort that its note names. Unless the quantity names an element, that atom can be of another element from one member to the next, as the one that binds comes first. Outside metals each face has its own zero, its vacuum level, so a change of binding energy between faces includes that of their potentials, and spectra wouldn't show it as it stands. Members can differ in their site and coverage, and their own records have the known errors."], "members": [{"member": "HfCp(NMe2)3", "note": "4f7/2 of Hf in C9H17HfN2, bonded to 2 N and 5 C, and to 2 N of the surface; counted from free HfCp(NMe2)3's Hf bonded to 3 N and 5 C; its own record has a doubt; its sort is unchecked against measurements. Its energy was slow to settle, probably as electrons drifted into a level that the hole pulls down, so every functional's value may include some or all of that transfer.", "HSE06": 1.2, "PBEsol": 1.15}, {"member": "Hf(NEtMe)4", "note": "4f7/2 of Hf in C9H24HfN3, bonded to 3 N, and to 2 N of the surface; counted from free Hf(NEtMe)4's Hf bonded to 4 N; its own record has a doubt; its sort is unchecked against measurements", "r²SCAN": 1.15, "HSE06": 1.17, "PBEsol": 1.1}]}, {"quantity": "N 1s binding energy from the clean face's vacuum level, in eV", "methods_and_checks": ["Plane-wave PAW DFT in VASP 6.6.1, as the difference of total energies with and without a core hole, corrected on a surface for the hole's periodic images. Each functional takes the same structure, which r²SCAN+rVV10 in our DFT code relaxed, mostly from a learned potential's proposal. Each element's binding energies are tied to one measured line, so the functionals' agreement on their size shows little, and it's their changes between members that test them. The runs have a frozen core, and on our test molecules r²SCAN's 2p shifts of Al, Si, P and S were on average 6 to 7% larger than all-electron PySCF's, by up to 0.6 eV, and some metals' were off by as large a share or more. A small shift whose initial- and final-state parts nearly cancel can be off by a larger one. A member with unlike atoms of an element gives the sort that its note names. Unless the quantity names an element, that atom can be of another element from one member to the next, as the one that binds comes first. Outside metals each face has its own zero, its vacuum level, so a change of binding energy between faces includes that of their potentials, and spectra wouldn't show it as it stands. Members can differ in their site and coverage, and their own records have the known errors."], "members": [{"member": "HfCp(NMe2)3", "note": "1s of N in C2H6N, bonded to 2 C, and to Al of the surface; its sort is unchecked against measurements", "r²SCAN": 402.27, "HSE06": 402.25, "PBEsol": 402.45}, {"member": "Hf(NEtMe)4", "note": "1s of N in C9H24HfN3, bonded to 2 C and Hf, and to Al of the surface; its own record has a doubt; its sort is unchecked against measurements", "r²SCAN": 403.54, "HSE06": 403.57, "PBEsol": 403.7}], "agreement": {"margin": 0.1, "all methods": {"on_each_member's_sign": {"agree": 2, "disagree": 0}, "on_each_pair's_order": {"agree": 1, "disagree": 0}}, "HSE06 against r²SCAN": {"on_each_member's_sign": {"agree": 2, "disagree": 0}, "on_each_pair's_order": {"agree": 1, "disagree": 0}, "mean_difference": 0.005, "mean_absolute_difference_as_percent_of_the_mean_size": 0.0, "mean_absolute_difference_in_changes_between_members_as_percent_of_their_mean_size": 3.9}, "PBEsol against r²SCAN": {"on_each_member's_sign": {"agree": 2, "disagree": 0}, "on_each_pair's_order": {"agree": 1, "disagree": 0}, "mean_difference": 0.17, "mean_absolute_difference_as_percent_of_the_mean_size": 0.0, "mean_absolute_difference_in_changes_between_members_as_percent_of_their_mean_size": 1.6}}}, {"quantity": "C 1s binding energy from the clean face's vacuum level, in eV", "methods_and_checks": ["Plane-wave PAW DFT in VASP 6.6.1, as the difference of total energies with and without a core hole, corrected on a surface for the hole's periodic images. Each functional takes the same structure, which r²SCAN+rVV10 in our DFT code relaxed, mostly from a learned potential's proposal. Each element's binding energies are tied to one measured line, so the functionals' agreement on their size shows little, and it's their changes between members that test them. The runs have a frozen core, and on our test molecules r²SCAN's 2p shifts of Al, Si, P and S were on average 6 to 7% larger than all-electron PySCF's, by up to 0.6 eV, and some metals' were off by as large a share or more. A small shift whose initial- and final-state parts nearly cancel can be off by a larger one. A member with unlike atoms of an element gives the sort that its note names. Unless the quantity names an element, that atom can be of another element from one member to the next, as the one that binds comes first. Outside metals each face has its own zero, its vacuum level, so a change of binding energy between faces includes that of their potentials, and spectra wouldn't show it as it stands. Members can differ in their site and coverage, and their own records have the known errors."], "members": [{"member": "HfCp(NMe2)3", "note": "1s of C in C2H6N, bonded to 3 H and N; the mean of 1 at 289.94 and 1 at 290.46 in r²SCAN; its sort is unchecked against measurements", "r²SCAN": 290.2, "HSE06": 290.21, "PBEsol": 290.18}, {"member": "Hf(NEtMe)4", "note": "1s of C in C9H24HfN3, bonded to 3 H and N; the mean of 1 at 290.24 and 2 at 290.95 in r²SCAN; its own record has a doubt; its sort is unchecked against measurements", "r²SCAN": 290.72, "HSE06": 290.7, "PBEsol": 290.7}], "agreement": {"margin": 0.1, "all methods": {"on_each_member's_sign": {"agree": 2, "disagree": 0}, "on_each_pair's_order": {"agree": 1, "disagree": 0}}, "HSE06 against r²SCAN": {"on_each_member's_sign": {"agree": 2, "disagree": 0}, "on_each_pair's_order": {"agree": 1, "disagree": 0}, "mean_difference": -0.005, "mean_absolute_difference_as_percent_of_the_mean_size": 0.0, "mean_absolute_difference_in_changes_between_members_as_percent_of_their_mean_size": 5.8}, "PBEsol against r²SCAN": {"on_each_member's_sign": {"agree": 2, "disagree": 0}, "on_each_pair's_order": {"agree": 1, "disagree": 0}, "mean_difference": -0.02, "mean_absolute_difference_as_percent_of_the_mean_size": 0.0, "mean_absolute_difference_in_changes_between_members_as_percent_of_their_mean_size": 0.0}}}, {"quantity": "shift from the substrate's own line, of a surface atom that the species has changed, in eV", "methods_and_checks": ["Plane-wave PAW DFT in VASP 6.6.1, as the difference of total energies with and without a core hole, corrected on a surface for the hole's periodic images. Each functional takes the same structure, which r²SCAN+rVV10 in our DFT code relaxed, mostly from a learned potential's proposal. Each element's binding energies are tied to one measured line, so the functionals' agreement on their size shows little, and it's their changes between members that test them. The runs have a frozen core, and on our test molecules r²SCAN's 2p shifts of Al, Si, P and S were on average 6 to 7% larger than all-electron PySCF's, by up to 0.6 eV, and some metals' were off by as large a share or more. A small shift whose initial- and final-state parts nearly cancel can be off by a larger one. A member with unlike atoms of an element gives the sort that its note names. Unless the quantity names an element, that atom can be of another element from one member to the next, as the one that binds comes first. Outside metals each face has its own zero, its vacuum level, so a change of binding energy between faces includes that of their potentials, and spectra wouldn't show it as it stands. Members can differ in their site and coverage, and their own records have the known errors."], "members": [{"member": "HfCp(NMe2)3", "note": "2p3/2 of surface Al bonded to 3 N, and to N of the species; the mean of 1 at -0.28 and 2 at 0.63 in r²SCAN; its sort is unchecked against measurements", "r²SCAN": 0.32, "HSE06": 0.34, "PBEsol": 0.29}, {"member": "Hf(NEtMe)4", "note": "2p3/2 of surface Al bonded to 3 N, and to N of the species; its own record has a doubt; its sort is unchecked against measurements", "r²SCAN": 0.43, "HSE06": 0.45, "PBEsol": 0.39}], "agreement": {"margin": 0.1, "all methods": {"on_each_member's_sign": {"agree": 2, "disagree": 0}, "on_each_pair's_order": {"agree": 0, "disagree": 0, "too_close_to_tell": 1}}, "HSE06 against r²SCAN": {"on_each_member's_sign": {"agree": 2, "disagree": 0}, "on_each_pair's_order": {"agree": 1, "disagree": 0}, "mean_difference": 0.02, "mean_absolute_difference_as_percent_of_the_mean_size": 5.3, "mean_absolute_difference_in_changes_between_members_as_percent_of_their_mean_size": 0.0}, "PBEsol against r²SCAN": {"on_each_member's_sign": {"agree": 2, "disagree": 0}, "on_each_pair's_order": {"agree": 0, "disagree": 0, "too_close_to_tell": 1}, "mean_difference": -0.035, "mean_absolute_difference_as_percent_of_the_mean_size": 9.3, "mean_absolute_difference_in_changes_between_members_as_percent_of_their_mean_size": 9.1}}}]}